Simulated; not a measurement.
{"formula": "C6H6CuN8O4", "space_group": "P2_1/c", "property": "Bader charges", "method": {"name": "r²SCAN+rVV10, with Bader's analysis of the density", "program": "our DFT code", "known_error": "In our tests on over 100 crystals, our DFT code's and VASP's mean charges of an element differed by 0.01 e in the median, and by about 0.3 e at most, in perchlorates, where our DFT code's match a calculation with all the electrons."}, "notes": ["Sites are numbered by element in the order of the structure's list, and are given only where an element's atoms differ by 0.05 e or more.", "A Bader charge is not an oxidation state: in a salt it's usually smaller, and in an alloy it also counts how the atoms share the space.", "Our own script averages the atoms' charges, and gives any maximum of the density on a bond between two like atoms of a non-metal or metalloid to those atoms.", "The remaining notes are on the crystal's structure and ground state.", "Without a U, the gap in r²SCAN+rVV10 of a compound with moments on an open d shell can be several times too narrow.", "r²SCAN+rVV10 can choose the wrong magnetic order, or give one to a crystal that really has none."], "caution": "The crystal's structure or ground state is in some doubt; see the notes after the results.", "structure": {"cell": {"a": 4.682, "b": 11.796, "c": 9.11, "beta": 101.73}, "sites": [["Cu", "2a", 0, 0, 0], ["C", "4e", 0.1835, 0.2188, 0.0435], ["C", "4e", 0.3212, 0.1718, 0.4986], ["C", "4e", 0.3282, 0.6119, 0.7704], ["O", "4e", 0.0827, 0.2154, 0.1582], ["O", "4e", 0.1822, 0.1385, 0.9498], ["N", "4e", 0.2768, 0.0108, 0.6654], ["N", "4e", 0.3237, 0.5303, 0.6709], ["N", "4e", 0.4271, 0.1001, 0.6273], ["N", "4e", 0.4294, 0.5309, 0.2868], ["H", "4e", 0.1612, 0.6752, 0.7738], ["H", "4e", 0.1579, 0.1246, 0.4194], ["H", "4e", 0.5019, 0.1917, 0.4443]], "relaxed_in": "r²SCAN+rVV10", "starting_structure": "a measured one from the Crystallography Open Database"}, "values": {"mean_charges_e": {"Cu": 1.2, "C": 1.06, "O": -1.24, "N": -0.45, "H": 0.17}, "charges_of_unlike_sites_e": {"C1": 1.78, "C2": 0.32, "C3": 1.07, "O1": -1.27, "O2": -1.21, "N1": -0.08, "N2": -0.79, "N3": -0.89, "N4": -0.05, "H1": 0.28, "H2": 0.14, "H3": 0.1}, "mean_basin_volumes_Å3": {"Cu": 11.4, "C": 7.3, "O": 15.7, "N": 11.9, "H": 5.4}}, "ground_state": {"method": "r²SCAN+rVV10", "program": "our DFT code", "energy_above_hull_meV_per_atom": 303, "magnetic_order": "ferromagnetic", "kind_of_order_is_decided_in_this_method": false}, "notes_on_the_results": {"notes": ["The remaining notes are on the crystal's structure and ground state.", "Its volume ends 6% smaller than in the measured structure from which it began. The calculation leaves out thermal and zero-point expansion.", "The magnetic order is undecided, since the lowest states are too close to rank with confidence."]}, "run_times": {"this_property": ["Our DFT code, r²SCAN+rVV10 single point with Bader charges (50 atoms, 96 k-points, spin-polarised): 96 s on 16 vCPUs (AMD EPYC)."]}}